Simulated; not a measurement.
{"formula": "Sr2Rh4BiAs3", "space_group": "P-4m2", "property": "magnetic ground state among collinear orders", "method": {"name": "r²SCAN", "program": "dft", "known_error": "On metals with no moment on V to Ni or in an f shell in our tests, it told rightly whether a magnet has a net moment or is an antiferromagnet in 4 of 7, gave moments to 7 of 18 that have no magnetic order, and made weak magnets' moments several times too large. Its competing phases and elements may have used any of our builds. Put on one zero, their energies agreed within 0.13 meV per atom in nine of ten, but about one magnetic run in fifty ended in another state."}, "notes": ["The moments are spins alone, and a site's is that within a sphere whose radius is about 0.4 of its atom's shortest bond.", "A label such as Rh1 counts that element's sites, in the structure's order.", "The values with spin–orbit coupling rest on a further run, with no atom moved and the spins started along c. All the others leave it out.", "The polarisation is averaged over about 0.1 eV."], "caution": "Some of these results are doubtful; see the notes after them.", "structure": {"cell": {"a": 4.386, "c": 10.396}, "sites": [["Sr", "2g", 0, 0.5, 0.2422], ["Rh", "1a", 0, 0, 0], ["Rh", "1b", 0.5, 0.5, 0], ["Rh", "2g", 0, 0.5, 0.6434], ["Bi", "1c", 0.5, 0.5, 0.5], ["As", "1d", 0, 0, 0.5], ["As", "2g", 0, 0.5, 0.8779]], "relaxed_in": "r²SCAN", "starting_structure": "a calculated one from the Alexandria database"}, "values": {"magnetic_order": "ferromagnetic", "kind_of_order_is_decided_in_this_method": false, "net_moment_μB_per_formula_unit": 0.61, "magnetisation_T": 0.035, "site_moments_μB": {"Rh1": 0.29, "Rh2": 0.29}, "spin_polarisation_at_fermi_level_percent": 17, "with_spin_orbit": {"sizes_of_spin_moments_μB": {"Rh": {"from": 0.02, "to": 0.25}}, "net_spin_moment_μB_per_formula_unit": 0.49}, "without_it_on_the_same_k_points": {"sizes_of_spin_moments_μB": {"Rh": {"from": 0.03, "to": 0.26}}, "net_spin_moment_μB_per_formula_unit": 0.49}, "list_of_orders": [{"order": "parallel spins", "energy_meV_per_magnetic_atom": 0}, {"order": "spins opposed in none of the Rh1–Rh1 pairs at 4.40 Å and all at 10.35 Å", "energy_meV_per_magnetic_atom": 0.5}, {"order": "spins opposed in all of the Rh1–Rh1 pairs at 4.40 Å and none at 10.35 Å (0.2 μB on only half of the Rh)", "energy_meV_per_magnetic_atom": 9.2}, {"order": "spins opposed in all of the Rh1–Rh1 pairs at 4.40 Å and all at 10.35 Å (0.2 μB on only half of the Rh)", "energy_meV_per_magnetic_atom": 9.7}]}, "ground_state": {"method": "r²SCAN", "program": "dft", "energy_above_hull_meV_per_atom": 110}, "notes_on_the_results": {"notes": ["By their coarse meshes of k-points, the list's energies can be several meV off.", "The magnetic order is undecided, since the lowest states are too close to rank with confidence. One of them has opposed spins and no net moment, and the values are for another. DFT often gives a metal weak moments that the real one lacks, so this one's may not be real.", "This is the lowest state found from 13 collinear starts. The list's distances and energies, per magnetic atom, are from rougher runs with fewer k-points, on the structure relaxed from parallel spins. With the two compared states relaxed and with the full k-points, the best other state lies 0.5 meV per magnetic atom higher. The list leaves out the state without moments, which lies at +10.1. The atoms that count as magnetic here are half of the Rh."]}}